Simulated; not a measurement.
{"formula": "CsAgHfTe3", "space_group": "P2_1/m", "property": "point defect", "of": {"defect": "Hf on Ag's site"}, "method": {"name": "HSE06 supercell at one k-point, with the atoms held where r²SCAN+rVV10 left them after a search in PBEsol, and corrected for its size", "program": "VASP 6.6.1, with our DFT code for the band gap and the permittivities, our DFT code for the step to the valence-band top, and pydefect 0.10.1 for the correction", "known_error": "This sort of defect wasn't checked systematically, but donors' levels deeper than 0.1 eV were 0.3 eV from measured ones on average, and anion vacancies' 0.5 eV. Any check of this hybrid's levels against measurement, here or in the notes, used r²SCAN's step from the supercell's highest filled level to the valence-band top. None was repeated with the hybrid's own step, which is used here. That step is calculated in our DFT code, and is taken to be the same in VASP."}, "notes": ["Each charge's spin was chosen at a k-point that splits degenerate levels, and in PBEsol unless another came close there, so a higher one may be the true one. Only the nearest neighbours are listed, so longer bonds may be left out.", "The remaining notes are on the crystal's structure and ground state.", "r²SCAN+rVV10 puts Cu's and Ag's filled d levels too high, so such a compound's gap is typically 0.6 to 1.1 eV too narrow, and can close.", "With spin–orbit coupling a gap in r²SCAN+rVV10 is usually too narrow, so it needn't be nearer the real one than the gap without."], "caution": "Some of these results are doubtful; see the notes after them.", "structure": {"cell": {"a": 9.495, "b": 4.231, "c": 10.968, "beta": 113.51}, "sites": [["Cs", "2e", 0.2496, 0.25, 0.2774], ["Ag", "2e", 0.0723, 0.25, 0.6004], ["Hf", "2e", 0.6935, 0.25, 0.1632], ["Te", "2e", 0.1119, 0.25, 0.8663], ["Te", "2e", 0.5338, 0.25, 0.8705], ["Te", "2e", 0.7472, 0.25, 0.4348]], "relaxed_in": "r²SCAN+rVV10", "starting_structure": "a calculated one, made by putting other elements into a structure from the Materials Project or the Crystallography Open Database and relaxing it with the learned potential PET-OMat"}, "values": {"host_band_gap_eV": 0.77, "stable_charges": [2, 1, 0], "transition_levels": [{"charges": "+2/+1", "above_valence_band_eV": 0.2, "below_conduction_band_eV": 0.57}, {"charges": "+1/0", "above_valence_band_eV": 0.72, "below_conduction_band_eV": 0.06}]}, "ground_state": {"method": "r²SCAN+rVV10", "program": "our DFT code", "energy_above_hull_meV_per_atom": 0, "magnetic_order": "none"}, "notes_on_the_results": {"notes": ["Charges from +3 to −1 were calculated, in a supercell of 48 atoms whose images lie 11.3 Å apart. There, at one mean-value k-point, away from Γ, VASP relaxed 20 defect structures with PBEsol, and then, with r²SCAN+rVV10, the best at each charge that the defect held. A relaxation stops, often at its first step in the second functional, once it is predicted to gain under 4 meV more in the first or 8 meV in the second, and that gain is counted. One that runs out of steps may have up to 50 meV left. The size correction (after Kumagai and Oba) uses a static permittivity of 8 to 24 by axis, from our DFT code's perturbation theory with r²SCAN. That functional gives this crystal a direct gap of only 0.49 eV, so the permittivity is a rough one, from a coarse k-mesh that avoids the points of high symmetry.", "VASP then ran HSE06 on six of the defect's structures and on the perfect cell, with the atoms held. Those are the states that were stable in r²SCAN or might become so, with any other spin that lay lowest in PBEsol but that neither of the two could hold, and the hybrid hasn't tested any other charge. The valence-band top is the perfect cell's highest level, moved by HSE06's own step from its k-point to the true top, and the gap of 0.8 eV is HSE06's by our DFT code. These values leave out spin–orbit coupling, which narrows the ground state's gap by 0.13 eV. The step from the perfect cell's highest filled level to the valence-band top is 0.44 eV, by two HSE06 runs in our DFT code on r²SCAN+rVV10's structures: the perfect supercell at its one k-point, and the crystal's own cell on a k-mesh. Having only one k-point shifts that level, usually downwards through the exact exchange, and counting the step from it cancels that error.", "As the Fermi level rises through the gap, the defect's charge goes from +2 to +1, then 0. (+2/+1) lies 0.20 eV above the valence-band top and 0.57 eV below the conduction-band bottom. (+1/0) lies 0.72 eV above the valence-band top and 0.06 eV below the conduction-band bottom. No negative state was found to be stable in the gap (though the crossing (0/−1) lies only 0.31 eV inside the conduction band).", "Counting from the valence-band top, the study from r²SCAN+rVV10's energies, in the same gap, has (+2/+1) at 0.17 eV; (+1/0) at 0.68 eV.", "At a charge of +2, with one unpaired electron and 90% of the atoms' spin on two Hf, it has 4 Te at 2.75 to 2.79 Å, 2 Ag at 3.13 to 3.23 Å and 1 Hf at 3.33 Å, where Ag had 4 Te at 2.79 to 2.89 Å, 2 Ag at 2.97 Å and 2 Hf at 3.40 Å (of which 1 Hf is now 3.72 Å away). At a charge of +1, with two unpaired electrons and 91% of the atoms' spin on three Hf, it has 4 Te at 2.76 to 2.83 Å, 2 Ag at 3.22 Å and 2 Hf at 3.28 Å, where Ag had 4 Te at 2.79 to 2.89 Å, 2 Ag at 2.97 Å and 2 Hf at 3.40 Å, and lies 0.3 Å off the site. At a charge of 0, with one unpaired electron and 83% of the atoms' spin on two Hf, it has 4 Te at 2.78 to 2.86 Å, 2 Hf at 3.12 to 3.18 Å and 2 Ag at 3.23 Å, where Ag had 4 Te at 2.79 to 2.89 Å, 2 Ag at 2.97 Å and 2 Hf at 3.40 Å, and lies 0.3 Å off the site.", "Where Hf has a partly filled d or f shell, its levels are less sure, since its structures and spins come from semilocal functionals, and a hybrid too can misplace such a shell. That near the valence-band top, and at so high a charge, (+2/+1) may not lie in the gap at all, given the error of the correction for the cell's size."]}, "run_times": {"this_property": ["Our DFT code, r²SCAN single point (12 atoms, 24 k-points): 13 s on 4 vCPUs (Intel Xeon).", "Our DFT code, r²SCAN single point (12 atoms, 120 k-points): 12 s on 16 vCPUs (Intel Xeon).", "Our DFT code, r²SCAN single point with band energies (12 atoms, 60 k-points, bands at 118 k-points): 37 s on 16 vCPUs (Intel Xeon).", "Our DFT code, r²SCAN single point with band energies, 2 runs (12 atoms): 26 s (48 k-points, bands at 4 k-points) and 41 s (60 k-points, bands at 21 k-points) on 4 vCPUs (Intel Xeon).", "Our DFT code, HSE06 single point, 2 runs (12 atoms, 48 k-points): 2.1 to 2.3 min each on 32 vCPUs (Intel Xeon).", "Our DFT code, r²SCAN DFPT permittivity and Born charges with their ground state (12 atoms, 30 k-points): 3.0 min on 16 vCPUs (AMD EPYC).", "Our DFT code, r²SCAN DFPT Γ-point phonons with their ground state (12 atoms, 30 k-points): 29 min on 16 vCPUs (Intel Xeon).", "pydefect, finite-size charge corrections, 30 runs: 2 to 6 s each on 4 vCPUs (Intel Xeon), summing to 91 s.", "Our DFT code, HSE06 single point of the perfect supercell for the step to the valence-band top (48 atoms, 1 k-point): 35 s on 16 vCPUs (Intel Xeon).", "Our DFT code, HSE06 single point with band edges for the step to the valence-band top (12 atoms, 54 k-points): 38 s on 16 vCPUs (Intel Xeon).", "Its runs, timed or not, include those on the perfect crystal, and the semilocal search for the defect's structures."]}}